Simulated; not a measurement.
{"formula": "Mg2Zn7", "space_group": "R-3m", "property": "relaxed structure and formation energy", "method": {"name": "r²SCAN", "program": "dft", "known_error": "On alloys and other crystals with few anions or none in our tests, it missed measured formation enthalpies by 0.05 eV per atom and volumes by 1.5% on average. Its competing phases and elements may have used any of our builds. Put on one zero, their energies agreed within 0.13 meV per atom in nine of ten, but about one magnetic run in fifty ended in another state."}, "notes": ["A learned potential took the relaxation's first steps, and DFT finished it. No distortion of lower symmetry was looked for, except any that an order of spins or orbitals brings, so the crystal may be unstable against one.", "The hull is built from a list of measured and predicted phases of these elements, in the same method. Most of those were relaxed by a learned potential and then loosely by DFT, which in a few left the potential's cell as it was.", "The states at the Fermi level are averaged over about 0.1 eV.", "A label such as Mg1 counts that element's sites, in the structure's order.", "The formation energy is relative to hcp Mg and hcp Zn.", "Our list of phases has no other structure of this formula, so none was compared."], "structure": {"cell": {"a": 5.125, "c": 37.786}, "sites": [["Mg", "6c", 0, 0, 0.3499], ["Mg", "6c", 0, 0, 0.4519], ["Zn", "3a", 0, 0, 0], ["Zn", "6c", 0, 0, 0.1107], ["Zn", "6c", 0, 0, 0.2227], ["Zn", "9d", 0.5, 0, 0.5], ["Zn", "18h", 0.165, 0.835, 0.7214]], "relaxed_in": "r²SCAN", "before_relaxation": {"source": "a calculated one from the Alexandria database", "space_group": "R-3m", "cell": {"a": 5.199, "c": 38.509}, "sites": [["Mg", "6c", 0, 0, 0.3499], ["Mg", "6c", 0, 0, 0.4529], ["Zn", "3a", 0, 0, 0], ["Zn", "6c", 0, 0, 0.1105], ["Zn", "6c", 0, 0, 0.2226], ["Zn", "9d", 0.5, 0, 0.5], ["Zn", "18h", 0.1647, 0.8353, 0.7212]]}}, "values": {"formation_energy_eV_per_atom": -0.083, "energy_above_hull_meV_per_atom": 32, "cohesive_energy_eV_per_atom": 1.61, "band_gap_eV": 0.0, "states_at_fermi_level_per_eV_per_atom": 0.25, "unenhanced_sommerfeld_coefficient_mJ_per_K2_per_mol_of_atoms": 0.59, "density_g_per_cm3": 5.87, "volume_Å3_per_atom": 15.92, "magnetic_order": "none", "dimensions_of_bonding": 3, "is_polar": false, "nearest_neighbours_Å": {"Zn–Zn": 2.54, "Mg–Zn": 2.94}, "neighbours": {"Mg1": "12 Zn (6 at 2.94, 3 at 3.02 and 3 at 3.07 Å) and 3 Mg at 3.21 Å", "Mg2": "18 Zn (6 at 2.97, 6 at 3.14 and 6 at 3.52 Å) and 1 Mg at 3.63 Å", "Zn1": "6 Zn at 2.55 Å and 6 Mg at 3.02 Å [icosahedron]", "Zn2 and Zn3": "9 Zn (6 at 2.57 to 2.59 and 3 at 2.96 Å) and 3 Mg at 2.97 Å", "Zn4": "8 Zn (4 at 2.56 and 4 at 2.58 Å) and 4 Mg at 3.14 Å [icosahedron]", "Zn5": "7 Zn at 2.54 to 2.59 Å and 5 Mg (2 at 2.94, 1 at 3.07 and 2 at 3.52 Å) [distorted icosahedron]"}, "lowest_mixture_of_other_formulas": [{"formula": "Mg2Zn11", "space_group": "Pm-3", "share_of_atoms": 0.619, "formation_energy_eV_per_atom": -0.084, "structure_is_from": "the Materials Project"}, {"formula": "MgZn2", "space_group": "P6_3/mmc", "share_of_atoms": 0.381, "formation_energy_eV_per_atom": -0.165, "structure_is_from": "the Materials Project"}], "energy_above_that_mixture_meV_per_atom": 32}, "notes_on_the_results": {"notes": ["No lower state came from starting with parallel spins.", "Its electrons could fill whole bands, but these overlap the next by at least 1.41 eV."]}, "run_times": {"relaxation_and_ground_state": ["The learned potential PET-MAD, first guess at the structure, which DFT may not use (18 atoms): 9 s on 4 vCPUs (Intel Xeon).", "r²SCAN single point, 2 runs (18 atoms): 11 s (121 k-points, light settings) and 17 s (49 k-points, spin-polarised) on 4 vCPUs (AMD EPYC).", "r²SCAN single point, 3 runs (18 atoms): from 7 s (121 k-points, spin-polarised, light settings) to 12 s (392 k-points) on 16 vCPUs (AMD EPYC), summing to 28 s.", "r²SCAN relaxation, 2 runs (18 atoms, 4 steps): 10 s (169 k-points) and 20 s (392 k-points) on 16 vCPUs (AMD EPYC).", "r²SCAN single point with band energies (18 atoms, 200 k-points, bands at 88 k-points): 16 s on 16 vCPUs (AMD EPYC).", "Together these used 22 vCPU-minutes."]}}